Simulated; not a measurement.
{"material": "amorphous Ta₀.₅Ti₀.₅O₁.₆₄N₀.₄₁ on GaN", "family": "amorphous insulators on GaN and silicon carbide", "design": {"channel": "GaN", "host": "Ti", "guest": "Ta", "share": 0.5, "nitrogen": 0.2}, "what": "one periodic stack of amorphous Ta₀.₅Ti₀.₅O₁.₆₄N₀.₄₁ and GaN(0001), with two interfaces", "formula": "Ga120Ta18Ti18H18N136O66", "method": "Quenched from the melt with the learned potential PET-MAD, and partly relaxed in r²SCAN with the channel's inner planes held. The barriers use this stack's line-up, HSE06 edges for the channel, and dielectric-dependent PBE0 edges for the vibrating glass. The channel is two mirrored halves, whose backs are capped with hydrogen and face each other across a gap.", "check_against_measurements": {"summary": "Barriers for holes were compared with 18 photoemission values from three groups, mostly of simple oxides on GaN. A change of insulator within one group's values was 0.63 eV off, against 1.03 eV for predicting no change, but among the metal oxides alone it was hardly better than predicting no change. Barriers for electrons failed the same check (1.6 eV off, no better than no change), and oxynitrides, the interface's own dipole and the other properties are unchecked.", "properties": {"barrier for holes": {"bar": "missed, with an error in a change of 0.63 eV, where 0.5 was allowed and predicting no change gives 1.03", "least_change_taken_as_resolved": "0.65 eV"}}, "failed": {"barrier for electrons": "an error in a change of 1.63 eV, against a bar of 0.50 and 1.60 for predicting no change"}}, "known_limit": "Against 12 measured cases on GaN and SiC, ten of this method's conduction edges were within about 0.8 eV, as often high as low. MgO's was about 3 eV too low, and that of an oxide of Al and Ti 1.5 eV too high. So a change in the barrier for electrons between insulators was no better than predicting none.", "caveats": ["By our own rule, a cell is partly crystallised if its cations' strongest Bragg peak is over half a perfect crystal's. Glassy ones have 0.15 to 0.4 of it, and some lie between.", "The hybrid's gaps of these glasses can miss those of real films by about 2 eV either way. Silica's is 9.9 eV against a measured 8.9 (Afanas'ev and Stesmans, 2000), and MgO's barriers on GaN are 2.3 eV for holes and 0.1 for electrons, against a measured 1.2 and 2.8 (Supardan and colleagues, 2019)."], "against_photoemission": "This very pair wasn't compared. In the check's Ta₂O₅ on GaN, the insulator's conduction edge over the channel's valence edge is 0.78 eV above one group's measured value, and the barrier for holes is 0.44 eV above one group's measured value. In the check's TiO₂ on GaN, the insulator's conduction edge over the channel's valence edge is 0.53 eV above one group's measured value, and the barrier for holes is 0.34 eV above one group's measured value. Nitrogen moves the valence edge, and this design may miss by another amount.", "quench_ps": 13.8, "partly_crystallised": false, "strongest_bragg_peak_of_the_cations": 0.245, "barriers_ev": {"electrons": 0.467, "holes": 0.071}, "r2scan_gap_at_one_k_point_ev": 1.899, "largest_force_left_ev_angstrom": 0.108, "structure_from_learned_potential": {"lattice_angstrom": [[9.567, 5.524, 0.0], [-9.567, 5.524, 0.0], [0.0, 0.0, 46.133]], "sites_fractional": [["Ga", 0.0068, 0.5039, 0.6077], ["Ga", 0.1688, 0.8347, 0.6064], ["Ga", 0.0007, 0.9977, 0.6089], ["Ga", 0.1697, 0.337, 0.6068], ["Ga", 0.3401, 0.6725, 0.6071], ["Ga", 0.3346, 0.1719, 0.6088], ["Ga", 0.5041, 0.5049, 0.6076], ["Ga", 0.6698, 0.8374, 0.6096], ["Ga", 0.5054, 0.0037, 0.6085], ["Ga", 0.6641, 0.3326, 0.6103], ["Ga", 0.834, 0.6667, 0.6069], ["Ga", 0.8363, 0.1717, 0.6094], ["N", 0.1716, 0.6696, 0.5932], ["N", 0.3369, 0.0052, 0.5953], ["N", 0.166, 0.1669, 0.5949], ["N", 0.3376, 0.5032, 0.5936], ["N", 0.5054, 0.8382, 0.5935], ["N", 0.5029, 0.3374, 0.5945], ["N", 0.6687, 0.6705, 0.5938], ["N", 0.8367, 0.0043, 0.5956], ["N", 0.6701, 0.172, 0.5943], ["N", 0.8339, 0.4973, 0.5957], ["N", 0.0009, 0.8324, 0.5934], ["N", 0.0027, 0.3353, 0.5939], ["Ga", 0.1673, 0.6667, 0.5514], ["Ga", 0.3345, 0.0011, 0.5523], ["Ga", 0.1664, 0.1663, 0.5522], ["Ga", 0.3341, 0.5006, 0.5516], ["Ga", 0.5012, 0.8341, 0.5518], ["Ga", 0.5009, 0.334, 0.5521], ["Ga", 0.6666, 0.6675, 0.5518], ["Ga", 0.8335, 0.0006, 0.5527], ["Ga", 0.6674, 0.1678, 0.5523], ["Ga", 0.8329, 0.4988, 0.5525], ["Ga", 0.9999, 0.8333, 0.5515], ["Ga", 0.9999, 0.3332, 0.5519], ["N", 0.0, 0.5, 0.538], ["N", 0.1667, 0.8333, 0.538], ["N", 0.0, 0.0, 0.538], ["N", 0.1667, 0.3333, 0.538], ["N", 0.3333, 0.6667, 0.538], ["N", 0.3333, 0.1667, 0.538], ["N", 0.5, 0.5, 0.538], ["N", 0.6667, 0.8333, 0.538], ["N", 0.5, 0.0, 0.538], ["N", 0.6667, 0.3333, 0.538], ["N", 0.8333, 0.6667, 0.538], ["N", 0.8333, 0.1667, 0.538], ["Ga", 0.0, 0.5, 0.4956], ["Ga", 0.1667, 0.8333, 0.4956], ["Ga", 0.0, 0.0, 0.4956], ["Ga", 0.1667, 0.3333, 0.4956], ["Ga", 0.3333, 0.6667, 0.4956], ["Ga", 0.3333, 0.1667, 0.4956], ["Ga", 0.5, 0.5, 0.4956], ["Ga", 0.6667, 0.8333, 0.4956], ["Ga", 0.5, 0.0, 0.4956], ["Ga", 0.6667, 0.3333, 0.4956], ["Ga", 0.8333, 0.6667, 0.4956], ["Ga", 0.8333, 0.1667, 0.4956], ["N", 0.1667, 0.6667, 0.4817], ["N", 0.3333, 1.0, 0.4817], ["N", 0.1667, 0.1667, 0.4817], ["N", 0.3333, 0.5, 0.4817], ["N", 0.5, 0.8333, 0.4817], ["N", 0.5, 0.3333, 0.4817], ["N", 0.6667, 0.6667, 0.4817], ["N", 0.8333, 1.0, 0.4817], ["N", 0.6667, 0.1667, 0.4817], ["N", 0.8333, 0.5, 0.4817], ["N", 0.0, 0.8333, 0.4817], ["N", 1.0, 0.3333, 0.4817], ["Ga", 0.1667, 0.6667, 0.4393], ["Ga", 0.3333, 1.0, 0.4393], ["Ga", 0.1667, 0.1667, 0.4393], ["Ga", 0.3333, 0.5, 0.4393], ["Ga", 0.5, 0.8333, 0.4393], ["Ga", 0.5, 0.3333, 0.4393], ["Ga", 0.6667, 0.6667, 0.4393], ["Ga", 0.8333, 1.0, 0.4393], ["Ga", 0.6667, 0.1667, 0.4393], ["Ga", 0.8333, 0.5, 0.4393], ["Ga", 0.0, 0.8333, 0.4393], ["Ga", 1.0, 0.3333, 0.4393], ["N", 0.0, 0.5, 0.4254], ["N", 0.1667, 0.8333, 0.4254], ["N", 0.0, 0.0, 0.4254], ["N", 0.1667, 0.3333, 0.4254], ["N", 0.3333, 0.6667, 0.4254], ["N", 0.3333, 0.1667, 0.4254], ["N", 0.5, 0.5, 0.4254], ["N", 0.6667, 0.8333, 0.4254], ["N", 0.5, 0.0, 0.4254], ["N", 0.6667, 0.3333, 0.4254], ["N", 0.8333, 0.6667, 0.4254], ["N", 0.8333, 0.1667, 0.4254], ["Ga", 0.0, 0.5, 0.383], ["Ga", 0.1667, 0.8333, 0.383], ["Ga", 0.0, 0.0, 0.383], ["Ga", 0.1667, 0.3333, 0.383], ["Ga", 0.3333, 0.6667, 0.383], ["Ga", 0.3333, 0.1667, 0.383], ["Ga", 0.5, 0.5, 0.383], ["Ga", 0.6667, 0.8333, 0.383], ["Ga", 0.5, 0.0, 0.383], ["Ga", 0.6667, 0.3333, 0.383], ["Ga", 0.8333, 0.6667, 0.383], ["Ga", 0.8333, 0.1667, 0.383], ["N", 0.1667, 0.6667, 0.3691], ["N", 0.3333, 1.0, 0.3691], ["N", 0.1667, 0.1667, 0.3691], ["N", 0.3333, 0.5, 0.3691], ["N", 0.5, 0.8333, 0.3691], ["N", 0.5, 0.3333, 0.3691], ["N", 0.6667, 0.6667, 0.3691], ["N", 0.8333, 1.0, 0.3691], ["N", 0.6667, 0.1667, 0.3691], ["N", 0.8333, 0.5, 0.3691], ["N", 0.0, 0.8333, 0.3691], ["N", 1.0, 0.3333, 0.3691], ["H", 0.3333, 1.0, 0.347], ["H", 0.1667, 0.1667, 0.347], ["H", 0.3333, 0.5, 0.347], ["H", 0.5, 0.8333, 0.347], ["H", 0.6667, 0.6667, 0.347], ["H", 0.6667, 0.1667, 0.347], ["H", 0.8333, 0.5, 0.347], ["H", 0.0, 0.8333, 0.347], ["H", 1.0, 0.3333, 0.347], ["Ga", 0.9987, 0.5028, 0.0009], ["Ga", 0.1653, 0.8351, 1.0], ["Ga", 0.9983, 0.0052, 0.0026], ["Ga", 0.1665, 0.3398, 0.0008], ["Ga", 0.3358, 0.6711, 0.0003], ["Ga", 0.3292, 0.1677, 0.0003], ["Ga", 0.4954, 0.5016, 0.998], ["Ga", 0.6702, 0.8382, 0.0003], ["Ga", 0.4979, 0.0009, 0.0], ["Ga", 0.6643, 0.3361, 0.9991], ["Ga", 0.8327, 0.6702, 0.0018], ["Ga", 0.8357, 0.1703, 0.0001], ["N", 0.1673, 0.6696, 0.0132], ["N", 0.3325, 0.002, 0.0138], ["N", 0.1654, 0.1729, 0.0144], ["N", 0.3335, 0.5039, 0.0143], ["N", 0.502, 0.8365, 0.0142], ["N", 0.4973, 0.3356, 0.0125], ["N", 0.6628, 0.6671, 0.013], ["N", 0.8321, 0.0036, 0.0152], ["N", 0.6663, 0.1696, 0.0124], ["N", 0.831, 0.5013, 0.0146], ["N", 0.9996, 0.8371, 0.0145], ["N", 0.9994, 0.3373, 0.0148], ["Ga", 0.167, 0.6671, 0.0561], ["Ga", 0.3334, 0.0002, 0.0562], ["Ga", 0.1669, 0.168, 0.0566], ["Ga", 0.3338, 0.5006, 0.0563], ["Ga", 0.5004, 0.8337, 0.0563], ["Ga", 0.4999, 0.3341, 0.0556], ["Ga", 0.6654, 0.6664, 0.0559], ["Ga", 0.8329, 0.0004, 0.0569], ["Ga", 0.6668, 0.1671, 0.0557], ["Ga", 0.8329, 0.4996, 0.0565], ["Ga", 0.0003, 0.8337, 0.0567], ["Ga", 0.0001, 0.3337, 0.0566], ["N", 0.0, 0.5, 0.0702], ["N", 0.1667, 0.8333, 0.0702], ["N", 0.0, 0.0, 0.0702], ["N", 0.1667, 0.3333, 0.0702], ["N", 0.3333, 0.6667, 0.0702], ["N", 0.3333, 0.1667, 0.0702], ["N", 0.5, 0.5, 0.0702], ["N", 0.6667, 0.8333, 0.0702], ["N", 0.5, 0.0, 0.0702], ["N", 0.6667, 0.3333, 0.0702], ["N", 0.8333, 0.6667, 0.0702], ["N", 0.8333, 0.1667, 0.0702], ["Ga", 0.0, 0.5, 0.1126], ["Ga", 0.1667, 0.8333, 0.1126], ["Ga", 0.0, 0.0, 0.1126], ["Ga", 0.1667, 0.3333, 0.1126], ["Ga", 0.3333, 0.6667, 0.1126], ["Ga", 0.3333, 0.1667, 0.1126], ["Ga", 0.5, 0.5, 0.1126], ["Ga", 0.6667, 0.8333, 0.1126], ["Ga", 0.5, 0.0, 0.1126], ["Ga", 0.6667, 0.3333, 0.1126], ["Ga", 0.8333, 0.6667, 0.1126], ["Ga", 0.8333, 0.1667, 0.1126], ["N", 0.1667, 0.6667, 0.1265], ["N", 0.3333, 1.0, 0.1265], ["N", 0.1667, 0.1667, 0.1265], ["N", 0.3333, 0.5, 0.1265], ["N", 0.5, 0.8333, 0.1265], ["N", 0.5, 0.3333, 0.1265], ["N", 0.6667, 0.6667, 0.1265], ["N", 0.8333, 1.0, 0.1265], ["N", 0.6667, 0.1667, 0.1265], ["N", 0.8333, 0.5, 0.1265], ["N", 0.0, 0.8333, 0.1265], ["N", 1.0, 0.3333, 0.1265], ["Ga", 0.1667, 0.6667, 0.1689], ["Ga", 0.3333, 1.0, 0.1689], ["Ga", 0.1667, 0.1667, 0.1689], ["Ga", 0.3333, 0.5, 0.1689], ["Ga", 0.5, 0.8333, 0.1689], ["Ga", 0.5, 0.3333, 0.1689], ["Ga", 0.6667, 0.6667, 0.1689], ["Ga", 0.8333, 1.0, 0.1689], ["Ga", 0.6667, 0.1667, 0.1689], ["Ga", 0.8333, 0.5, 0.1689], ["Ga", 0.0, 0.8333, 0.1689], ["Ga", 1.0, 0.3333, 0.1689], ["N", 0.0, 0.5, 0.1828], ["N", 0.1667, 0.8333, 0.1828], ["N", 0.0, 0.0, 0.1828], ["N", 0.1667, 0.3333, 0.1828], ["N", 0.3333, 0.6667, 0.1828], ["N", 0.3333, 0.1667, 0.1828], ["N", 0.5, 0.5, 0.1828], ["N", 0.6667, 0.8333, 0.1828], ["N", 0.5, 0.0, 0.1828], ["N", 0.6667, 0.3333, 0.1828], ["N", 0.8333, 0.6667, 0.1828], ["N", 0.8333, 0.1667, 0.1828], ["Ga", 0.0, 0.5, 0.2252], ["Ga", 0.1667, 0.8333, 0.2252], ["Ga", 0.0, 0.0, 0.2252], ["Ga", 0.1667, 0.3333, 0.2252], ["Ga", 0.3333, 0.6667, 0.2252], ["Ga", 0.3333, 0.1667, 0.2252], ["Ga", 0.5, 0.5, 0.2252], ["Ga", 0.6667, 0.8333, 0.2252], ["Ga", 0.5, 0.0, 0.2252], ["Ga", 0.6667, 0.3333, 0.2252], ["Ga", 0.8333, 0.6667, 0.2252], ["Ga", 0.8333, 0.1667, 0.2252], ["N", 0.1667, 0.6667, 0.2391], ["N", 0.3333, 1.0, 0.2391], ["N", 0.1667, 0.1667, 0.2391], ["N", 0.3333, 0.5, 0.2391], ["N", 0.5, 0.8333, 0.2391], ["N", 0.5, 0.3333, 0.2391], ["N", 0.6667, 0.6667, 0.2391], ["N", 0.8333, 1.0, 0.2391], ["N", 0.6667, 0.1667, 0.2391], ["N", 0.8333, 0.5, 0.2391], ["N", 0.0, 0.8333, 0.2391], ["N", 1.0, 0.3333, 0.2391], ["H", 0.3333, 1.0, 0.2612], ["H", 0.1667, 0.1667, 0.2612], ["H", 0.3333, 0.5, 0.2612], ["H", 0.5, 0.8333, 0.2612], ["H", 0.6667, 0.6667, 0.2612], ["H", 0.6667, 0.1667, 0.2612], ["H", 0.8333, 0.5, 0.2612], ["H", 0.0, 0.8333, 0.2612], ["H", 1.0, 0.3333, 0.2612], ["N", 0.3552, 0.6859, 0.6484], ["Ti", 0.0286, 0.8506, 0.6723], ["O", 0.4864, 0.9735, 0.9601], ["O", 0.1509, 0.8434, 0.96], ["O", 0.6851, 0.693, 0.748], ["O", 0.1921, 0.5196, 0.7465], ["O", 0.3589, 0.8284, 0.6951], ["O", 0.6578, 0.0334, 0.6971], ["N", 0.397, 0.4826, 0.7529], ["N", 0.8474, 0.2136, 0.6501], ["O", 0.2202, 0.1804, 0.7364], ["N", 0.6817, 0.0071, 0.9125], ["O", 0.2072, 0.8318, 0.8068], ["Ta", 0.1481, 0.9903, 0.9413], ["O", 0.4526, 0.9152, 0.8106], ["Ti", 0.6531, 0.8185, 0.7745], ["O", 0.1748, 0.9656, 0.6941], ["O", 0.0103, 0.9623, 0.6476], ["Ti", 0.8488, 0.0936, 0.8234], ["O", 0.195, 0.5299, 0.6904], ["O", 0.1706, 0.3841, 0.9608], ["Ti", 0.3398, 0.5266, 0.9368], ["O", 0.4936, 0.7838, 0.7569], ["O", 0.9482, 0.931, 0.9109], ["Ti", 0.474, 0.3174, 0.6732], ["Ti", 0.3885, 0.0328, 0.7946], ["Ta", 0.9862, 0.361, 0.6749], ["O", 0.0239, 0.1135, 0.8095], ["O", 0.6229, 0.3057, 0.6518], ["N", 0.3098, 0.8463, 0.8674], ["O", 0.8777, 0.2728, 0.8102], ["Ta", 0.0288, 0.7605, 0.8235], ["Ta", 0.8985, 0.8545, 0.8727], ["O", 0.9953, 0.1984, 0.9089], ["Ta", 0.738, 0.345, 0.8109], ["O", 0.5331, 0.6855, 0.6967], ["O", 0.441, 0.1956, 0.7027], ["Ti", 0.5373, 0.5667, 0.7244], ["O", 0.3657, 0.0211, 0.7557], ["Ta", 0.8434, 0.5517, 0.7037], ["N", 0.6919, 0.872, 0.9588], ["Ti", 0.2156, 0.1705, 0.8254], ["O", 0.8547, 0.7596, 0.696], ["Ta", 0.5078, 0.6185, 0.8769], ["O", 0.3595, 0.4512, 0.8964], ["O", 0.3577, 0.4057, 0.6979], ["O", 0.462, 0.6991, 0.9124], ["Ta", 0.8286, 0.5104, 0.9422], ["N", 0.2304, 0.0218, 0.9053], ["Ti", 0.8912, 0.764, 0.7528], ["O", 0.4444, 0.7035, 0.8516], ["Ti", 0.1514, 0.3258, 0.8827], ["O", 0.8364, 0.3327, 0.9102], ["O", 0.0823, 0.3725, 0.8531], ["Ti", 0.6912, 0.688, 0.6686], ["O", 0.0538, 0.2755, 0.7023], ["O", 0.6387, 0.5034, 0.6986], ["N", 0.0608, 0.6124, 0.8469], ["O", 0.8335, 0.6571, 0.9618], ["Ta", 0.8552, 0.0262, 0.9352], ["O", 0.5054, 0.5139, 0.6494], ["O", 0.9152, 0.5069, 0.8016], ["O", 0.3462, 0.2146, 0.6479], ["Ti", 0.3313, 0.5086, 0.6663], ["Ta", 0.3201, 0.0173, 0.8715], ["O", 0.2056, 0.0671, 0.7906], ["Ta", 0.3224, 0.7628, 0.8323], ["O", 0.1599, 0.8138, 0.6465], ["O", 0.6983, 0.7253, 0.8853], ["O", 0.8779, 0.5928, 0.9043], ["O", 0.353, 0.1122, 0.8332], ["Ta", 0.5373, 0.8619, 0.9391], ["N", 0.2359, 0.583, 0.8061], ["O", 0.719, 0.9688, 0.8013], ["Ti", 0.2868, 0.0653, 0.7242], ["O", 0.6701, 0.3599, 0.9586], ["Ta", 0.0035, 0.3527, 0.9374], ["O", 0.5475, 0.6647, 0.7982], ["O", 0.7494, 0.3694, 0.852], ["N", 0.545, 0.0121, 0.6483], ["O", 0.5788, 0.1808, 0.7967], ["Ti", 0.5106, 0.4872, 0.8098], ["Ta", 0.5407, 0.875, 0.6743], ["O", 0.1876, 0.3717, 0.6469], ["O", 0.8147, 0.6578, 0.6467], ["O", 0.0356, 0.6751, 0.6909], ["Ta", 0.0593, 0.069, 0.7675], ["O", 0.9922, 0.006, 0.9617], ["Ta", 0.2108, 0.7012, 0.6724], ["O", 0.8575, 0.9695, 0.8532], ["O", 0.0435, 0.5187, 0.6473], ["O", 0.5193, 0.1312, 0.885], ["N", 0.668, 0.8255, 0.6509], ["O", 0.3645, 0.6848, 0.96], ["Ti", 0.8904, 0.5407, 0.8676], ["O", 0.0719, 0.2476, 0.7603], ["O", 0.8624, 0.9383, 0.7617], ["N", 0.9764, 0.4907, 0.9592], ["Ti", 0.6841, 0.1777, 0.6709], ["O", 0.0672, 0.9171, 0.7452], ["N", 0.8791, 0.1779, 0.9597], ["Ti", 0.3456, 0.6085, 0.77], ["O", 0.6445, 0.4471, 0.8003], ["O", 0.9193, 0.7691, 0.7928], ["Ta", 0.1995, 0.3613, 0.7309], ["O", 0.2857, 0.1411, 0.9615], ["O", 0.8504, 0.6662, 0.8509], ["Ta", 0.6993, 0.1629, 0.8897], ["O", 0.5332, 0.5077, 0.8484], ["N", 0.0769, 0.9075, 0.8513], ["O", 0.1936, 0.208, 0.8637], ["N", 0.8707, 0.5913, 0.7419], ["O", 0.1554, 0.4672, 0.9116], ["N", 0.8394, 0.3708, 0.6947], ["Ti", 0.0557, 0.4695, 0.8206], ["O", 0.7549, 0.1278, 0.8555], ["O", 0.3294, 0.3406, 0.8105], ["O", 0.4558, 0.4979, 0.9582]]}, "structure_after_r2scan": {"lattice_angstrom": [[9.567, 5.524, 0.0], [-9.567, 5.524, 0.0], [0.0, 0.0, 46.133]], "sites_fractional": [["Ga", 0.0065, 0.5022, 0.6076], ["Ga", 0.1681, 0.8328, 0.6064], ["Ga", 0.0007, 0.9958, 0.6094], ["Ga", 0.1699, 0.3356, 0.6069], ["Ga", 0.3397, 0.6707, 0.6073], ["Ga", 0.334, 0.1698, 0.6088], ["Ga", 0.5034, 0.5024, 0.6076], ["Ga", 0.6696, 0.835, 0.6097], ["Ga", 0.5054, 0.0018, 0.6085], ["Ga", 0.6633, 0.3299, 0.6104], ["Ga", 0.8341, 0.665, 0.6073], ["Ga", 0.837, 0.1701, 0.6093], ["N", 0.1715, 0.6682, 0.5932], ["N", 0.3366, 0.0033, 0.5954], ["N", 0.1657, 0.1653, 0.595], ["N", 0.3376, 0.5019, 0.5937], ["N", 0.5056, 0.8364, 0.5936], ["N", 0.5024, 0.3353, 0.5946], ["N", 0.6688, 0.6683, 0.594], ["N", 0.8367, 0.0022, 0.5957], ["N", 0.6704, 0.1703, 0.5944], ["N", 0.8335, 0.4958, 0.5958], ["N", 0.0007, 0.831, 0.5935], ["N", 0.0032, 0.3344, 0.5938], ["Ga", 0.1674, 0.6667, 0.5515], ["Ga", 0.3344, 0.0009, 0.5524], ["Ga", 0.1662, 0.1661, 0.5523], ["Ga", 0.3342, 0.5006, 0.5517], ["Ga", 0.5012, 0.8339, 0.5519], ["Ga", 0.5009, 0.3338, 0.5522], ["Ga", 0.6667, 0.6674, 0.552], ["Ga", 0.8336, 0.0003, 0.5528], ["Ga", 0.6674, 0.1676, 0.5524], ["Ga", 0.8328, 0.4987, 0.5526], ["Ga", 0.9998, 0.8332, 0.5517], ["Ga", 1.0, 0.3331, 0.5519], ["N", 0.0, 0.5, 0.538], ["N", 0.1667, 0.8333, 0.538], ["N", 0.0, 0.0, 0.538], ["N", 0.1667, 0.3333, 0.538], ["N", 0.3333, 0.6667, 0.538], ["N", 0.3333, 0.1667, 0.538], ["N", 0.5, 0.5, 0.538], ["N", 0.6667, 0.8333, 0.538], ["N", 0.5, 0.0, 0.538], ["N", 0.6667, 0.3333, 0.538], ["N", 0.8333, 0.6667, 0.538], ["N", 0.8333, 0.1667, 0.538], ["Ga", 0.0, 0.5, 0.4956], ["Ga", 0.1667, 0.8333, 0.4956], ["Ga", 0.0, 0.0, 0.4956], ["Ga", 0.1667, 0.3333, 0.4956], ["Ga", 0.3333, 0.6667, 0.4956], ["Ga", 0.3333, 0.1667, 0.4956], ["Ga", 0.5, 0.5, 0.4956], ["Ga", 0.6667, 0.8333, 0.4956], ["Ga", 0.5, 0.0, 0.4956], ["Ga", 0.6667, 0.3333, 0.4956], ["Ga", 0.8333, 0.6667, 0.4956], ["Ga", 0.8333, 0.1667, 0.4956], ["N", 0.1667, 0.6667, 0.4817], ["N", 0.3333, 1.0, 0.4817], ["N", 0.1667, 0.1667, 0.4817], ["N", 0.3333, 0.5, 0.4817], ["N", 0.5, 0.8333, 0.4817], ["N", 0.5, 0.3333, 0.4817], ["N", 0.6667, 0.6667, 0.4817], ["N", 0.8333, 1.0, 0.4817], ["N", 0.6667, 0.1667, 0.4817], ["N", 0.8333, 0.5, 0.4817], ["N", 0.0, 0.8333, 0.4817], ["N", 1.0, 0.3333, 0.4817], ["Ga", 0.1667, 0.6667, 0.4393], ["Ga", 0.3333, 1.0, 0.4393], ["Ga", 0.1667, 0.1667, 0.4393], ["Ga", 0.3333, 0.5, 0.4393], ["Ga", 0.5, 0.8333, 0.4393], ["Ga", 0.5, 0.3333, 0.4393], ["Ga", 0.6667, 0.6667, 0.4393], ["Ga", 0.8333, 1.0, 0.4393], ["Ga", 0.6667, 0.1667, 0.4393], ["Ga", 0.8333, 0.5, 0.4393], ["Ga", 0.0, 0.8333, 0.4393], ["Ga", 1.0, 0.3333, 0.4393], ["N", 0.0, 0.5, 0.4254], ["N", 0.1667, 0.8333, 0.4254], ["N", 0.0, 0.0, 0.4254], ["N", 0.1667, 0.3333, 0.4254], ["N", 0.3333, 0.6667, 0.4254], ["N", 0.3333, 0.1667, 0.4254], ["N", 0.5, 0.5, 0.4254], ["N", 0.6667, 0.8333, 0.4254], ["N", 0.5, 0.0, 0.4254], ["N", 0.6667, 0.3333, 0.4254], ["N", 0.8333, 0.6667, 0.4254], ["N", 0.8333, 0.1667, 0.4254], ["Ga", 0.0, 0.5, 0.383], ["Ga", 0.1667, 0.8333, 0.383], ["Ga", 0.0, 0.0, 0.383], ["Ga", 0.1667, 0.3333, 0.383], ["Ga", 0.3333, 0.6667, 0.383], ["Ga", 0.3333, 0.1667, 0.383], ["Ga", 0.5, 0.5, 0.383], ["Ga", 0.6667, 0.8333, 0.383], ["Ga", 0.5, 0.0, 0.383], ["Ga", 0.6667, 0.3333, 0.383], ["Ga", 0.8333, 0.6667, 0.383], ["Ga", 0.8333, 0.1667, 0.383], ["N", 0.1667, 0.6667, 0.3691], ["N", 0.3333, 1.0, 0.3691], ["N", 0.1667, 0.1667, 0.3691], ["N", 0.3333, 0.5, 0.3691], ["N", 0.5, 0.8333, 0.3691], ["N", 0.5, 0.3333, 0.3691], ["N", 0.6667, 0.6667, 0.3691], ["N", 0.8333, 1.0, 0.3691], ["N", 0.6667, 0.1667, 0.3691], ["N", 0.8333, 0.5, 0.3691], ["N", 0.0, 0.8333, 0.3691], ["N", 1.0, 0.3333, 0.3691], ["H", 0.3333, 1.0, 0.347], ["H", 0.1667, 0.1667, 0.347], ["H", 0.3333, 0.5, 0.347], ["H", 0.5, 0.8333, 0.347], ["H", 0.6667, 0.6667, 0.347], ["H", 0.6667, 0.1667, 0.347], ["H", 0.8333, 0.5, 0.347], ["H", 0.0, 0.8333, 0.347], ["H", 1.0, 0.3333, 0.347], ["Ga", 0.9967, 0.4995, 0.0003], ["Ga", 0.1638, 0.8323, 0.0002], ["Ga", 0.9961, 0.0016, 0.0024], ["Ga", 0.1649, 0.3377, 0.0007], ["Ga", 0.3344, 0.6683, 0.9998], ["Ga", 0.3265, 0.164, 0.9995], ["Ga", 0.4933, 0.4981, 0.9978], ["Ga", 0.668, 0.8354, 0.9997], ["Ga", 0.4963, 0.9977, 0.9997], ["Ga", 0.6625, 0.3333, 0.9988], ["Ga", 0.8317, 0.6672, 0.0011], ["Ga", 0.8348, 0.1672, 0.9996], ["N", 0.1658, 0.6664, 0.0131], ["N", 0.3313, 0.9997, 0.0137], ["N", 0.1636, 0.1703, 0.0141], ["N", 0.3323, 0.5018, 0.0142], ["N", 0.5005, 0.8336, 0.0142], ["N", 0.4949, 0.332, 0.0123], ["N", 0.6619, 0.6644, 0.0126], ["N", 0.8303, 0.0004, 0.0151], ["N", 0.6653, 0.167, 0.0122], ["N", 0.8298, 0.4987, 0.0144], ["N", 0.9978, 0.834, 0.0146], ["N", 0.9981, 0.3348, 0.0146], ["Ga", 0.1668, 0.6665, 0.0559], ["Ga", 0.3333, 0.0001, 0.056], ["Ga", 0.1667, 0.1678, 0.0564], ["Ga", 0.3336, 0.5005, 0.0562], ["Ga", 0.5002, 0.8334, 0.0562], ["Ga", 0.4994, 0.3335, 0.0554], ["Ga", 0.6654, 0.6662, 0.0556], ["Ga", 0.8325, 0.0001, 0.0568], ["Ga", 0.6667, 0.1669, 0.0554], ["Ga", 0.8329, 0.4995, 0.0563], ["Ga", 0.9998, 0.8332, 0.0566], ["Ga", 0.9998, 0.3335, 0.0564], ["N", 0.0, 0.5, 0.0702], ["N", 0.1667, 0.8333, 0.0702], ["N", 0.0, 0.0, 0.0702], ["N", 0.1667, 0.3333, 0.0702], ["N", 0.3333, 0.6667, 0.0702], ["N", 0.3333, 0.1667, 0.0702], ["N", 0.5, 0.5, 0.0702], ["N", 0.6667, 0.8333, 0.0702], ["N", 0.5, 0.0, 0.0702], ["N", 0.6667, 0.3333, 0.0702], ["N", 0.8333, 0.6667, 0.0702], ["N", 0.8333, 0.1667, 0.0702], ["Ga", 0.0, 0.5, 0.1126], ["Ga", 0.1667, 0.8333, 0.1126], ["Ga", 0.0, 0.0, 0.1126], ["Ga", 0.1667, 0.3333, 0.1126], ["Ga", 0.3333, 0.6667, 0.1126], ["Ga", 0.3333, 0.1667, 0.1126], ["Ga", 0.5, 0.5, 0.1126], ["Ga", 0.6667, 0.8333, 0.1126], ["Ga", 0.5, 0.0, 0.1126], ["Ga", 0.6667, 0.3333, 0.1126], ["Ga", 0.8333, 0.6667, 0.1126], ["Ga", 0.8333, 0.1667, 0.1126], ["N", 0.1667, 0.6667, 0.1265], ["N", 0.3333, 1.0, 0.1265], ["N", 0.1667, 0.1667, 0.1265], ["N", 0.3333, 0.5, 0.1265], ["N", 0.5, 0.8333, 0.1265], ["N", 0.5, 0.3333, 0.1265], ["N", 0.6667, 0.6667, 0.1265], ["N", 0.8333, 1.0, 0.1265], ["N", 0.6667, 0.1667, 0.1265], ["N", 0.8333, 0.5, 0.1265], ["N", 0.0, 0.8333, 0.1265], ["N", 1.0, 0.3333, 0.1265], ["Ga", 0.1667, 0.6667, 0.1689], ["Ga", 0.3333, 1.0, 0.1689], ["Ga", 0.1667, 0.1667, 0.1689], ["Ga", 0.3333, 0.5, 0.1689], ["Ga", 0.5, 0.8333, 0.1689], ["Ga", 0.5, 0.3333, 0.1689], ["Ga", 0.6667, 0.6667, 0.1689], ["Ga", 0.8333, 1.0, 0.1689], ["Ga", 0.6667, 0.1667, 0.1689], ["Ga", 0.8333, 0.5, 0.1689], ["Ga", 0.0, 0.8333, 0.1689], ["Ga", 1.0, 0.3333, 0.1689], ["N", 0.0, 0.5, 0.1828], ["N", 0.1667, 0.8333, 0.1828], ["N", 0.0, 0.0, 0.1828], ["N", 0.1667, 0.3333, 0.1828], ["N", 0.3333, 0.6667, 0.1828], ["N", 0.3333, 0.1667, 0.1828], ["N", 0.5, 0.5, 0.1828], ["N", 0.6667, 0.8333, 0.1828], ["N", 0.5, 0.0, 0.1828], ["N", 0.6667, 0.3333, 0.1828], ["N", 0.8333, 0.6667, 0.1828], ["N", 0.8333, 0.1667, 0.1828], ["Ga", 0.0, 0.5, 0.2252], ["Ga", 0.1667, 0.8333, 0.2252], ["Ga", 0.0, 0.0, 0.2252], ["Ga", 0.1667, 0.3333, 0.2252], ["Ga", 0.3333, 0.6667, 0.2252], ["Ga", 0.3333, 0.1667, 0.2252], ["Ga", 0.5, 0.5, 0.2252], ["Ga", 0.6667, 0.8333, 0.2252], ["Ga", 0.5, 0.0, 0.2252], ["Ga", 0.6667, 0.3333, 0.2252], ["Ga", 0.8333, 0.6667, 0.2252], ["Ga", 0.8333, 0.1667, 0.2252], ["N", 0.1667, 0.6667, 0.2391], ["N", 0.3333, 1.0, 0.2391], ["N", 0.1667, 0.1667, 0.2391], ["N", 0.3333, 0.5, 0.2391], ["N", 0.5, 0.8333, 0.2391], ["N", 0.5, 0.3333, 0.2391], ["N", 0.6667, 0.6667, 0.2391], ["N", 0.8333, 1.0, 0.2391], ["N", 0.6667, 0.1667, 0.2391], ["N", 0.8333, 0.5, 0.2391], ["N", 0.0, 0.8333, 0.2391], ["N", 1.0, 0.3333, 0.2391], ["H", 0.3333, 1.0, 0.2612], ["H", 0.1667, 0.1667, 0.2612], ["H", 0.3333, 0.5, 0.2612], ["H", 0.5, 0.8333, 0.2612], ["H", 0.6667, 0.6667, 0.2612], ["H", 0.6667, 0.1667, 0.2612], ["H", 0.8333, 0.5, 0.2612], ["H", 0.0, 0.8333, 0.2612], ["H", 1.0, 0.3333, 0.2612], ["N", 0.3553, 0.6835, 0.6486], ["Ti", 0.022, 0.8415, 0.6723], ["O", 0.4833, 0.9649, 0.9603], ["O", 0.1442, 0.8317, 0.9605], ["O", 0.6772, 0.6775, 0.748], ["O", 0.1882, 0.5009, 0.7466], ["O", 0.357, 0.8247, 0.6949], ["O", 0.6576, 0.0288, 0.6966], ["N", 0.3932, 0.4641, 0.7532], ["N", 0.8498, 0.2079, 0.65], ["O", 0.2175, 0.1643, 0.7368], ["N", 0.6787, 0.0001, 0.9125], ["O", 0.1963, 0.8079, 0.8064], ["Ta", 0.1396, 0.9761, 0.9413], ["O", 0.441, 0.8924, 0.8111], ["Ti", 0.6459, 0.7994, 0.7748], ["O", 0.1712, 0.9534, 0.6941], ["O", 0.0058, 0.9566, 0.648], ["Ti", 0.8431, 0.0755, 0.8238], ["O", 0.1939, 0.5272, 0.6899], ["O", 0.1667, 0.3776, 0.9608], ["Ti", 0.3367, 0.5177, 0.9364], ["O", 0.4864, 0.7667, 0.7574], ["O", 0.945, 0.9203, 0.9112], ["Ti", 0.4707, 0.3078, 0.6735], ["Ti", 0.3811, 0.0131, 0.7952], ["Ta", 0.9893, 0.3559, 0.6745], ["O", 0.0165, 0.0939, 0.8096], ["O", 0.6218, 0.3003, 0.6516], ["N", 0.2979, 0.8219, 0.8685], ["O", 0.8707, 0.2562, 0.8098], ["Ta", 0.0173, 0.7386, 0.8222], ["Ta", 0.8942, 0.8367, 0.8731], ["O", 0.9888, 0.1869, 0.9086], ["Ta", 0.7314, 0.3273, 0.8112], ["O", 0.5269, 0.6735, 0.6964], ["O", 0.4386, 0.1841, 0.7026], ["Ti", 0.53, 0.5511, 0.7241], ["O", 0.3606, 0.0052, 0.7559], ["Ta", 0.8383, 0.5408, 0.7029], ["N", 0.6859, 0.8622, 0.9583], ["Ti", 0.207, 0.1487, 0.8258], ["O", 0.8502, 0.749, 0.697], ["Ta", 0.5025, 0.6026, 0.8768], ["O", 0.3568, 0.4374, 0.8971], ["O", 0.3564, 0.3962, 0.6978], ["O", 0.4613, 0.688, 0.9123], ["Ta", 0.8257, 0.5009, 0.9413], ["N", 0.2244, 0.9969, 0.9059], ["Ti", 0.884, 0.7488, 0.7515], ["O", 0.4357, 0.6845, 0.8516], ["Ti", 0.147, 0.3097, 0.8826], ["O", 0.8295, 0.3236, 0.9104], ["O", 0.0756, 0.3516, 0.8527], ["Ti", 0.6861, 0.6812, 0.6686], ["O", 0.0576, 0.2703, 0.7017], ["O", 0.6337, 0.4905, 0.6981], ["N", 0.0572, 0.594, 0.8473], ["O", 0.8338, 0.6483, 0.9613], ["Ta", 0.8496, 0.0151, 0.9348], ["O", 0.5045, 0.5096, 0.6492], ["O", 0.9075, 0.4948, 0.8029], ["O", 0.3431, 0.2069, 0.648], ["Ti", 0.3317, 0.5057, 0.667], ["Ta", 0.3062, 0.9919, 0.8711], ["O", 0.198, 0.0478, 0.7907], ["Ta", 0.3096, 0.7402, 0.8329], ["O", 0.1554, 0.8072, 0.6463], ["O", 0.6938, 0.7077, 0.8849], ["O", 0.8789, 0.5889, 0.9036], ["O", 0.3434, 0.0906, 0.8331], ["Ta", 0.5326, 0.8546, 0.9383], ["N", 0.228, 0.5613, 0.8064], ["O", 0.7123, 0.9473, 0.8024], ["Ti", 0.2855, 0.0513, 0.7241], ["O", 0.6669, 0.3536, 0.9585], ["Ta", 0.0, 0.3428, 0.9371], ["O", 0.5367, 0.6438, 0.7979], ["O", 0.7431, 0.3497, 0.8526], ["N", 0.5436, 0.0071, 0.6483], ["O", 0.5706, 0.1611, 0.7981], ["Ti", 0.5006, 0.4664, 0.8099], ["Ta", 0.537, 0.8707, 0.6743], ["O", 0.1896, 0.3701, 0.6468], ["O", 0.8173, 0.6577, 0.6472], ["O", 0.0306, 0.6658, 0.6904], ["Ta", 0.0524, 0.0504, 0.7676], ["O", 0.9828, 0.9922, 0.962], ["Ta", 0.2081, 0.6968, 0.6723], ["O", 0.8537, 0.9513, 0.8535], ["O", 0.0439, 0.5138, 0.647], ["O", 0.5095, 0.1098, 0.8837], ["N", 0.6643, 0.8181, 0.6511], ["O", 0.3612, 0.677, 0.9596], ["Ti", 0.8855, 0.5256, 0.8674], ["O", 0.0647, 0.2283, 0.7603], ["O", 0.8551, 0.9234, 0.7614], ["N", 0.9723, 0.4813, 0.9588], ["Ti", 0.687, 0.1742, 0.6709], ["O", 0.0609, 0.9014, 0.7449], ["N", 0.8785, 0.169, 0.9596], ["Ti", 0.3404, 0.5911, 0.7703], ["O", 0.6356, 0.4274, 0.8006], ["O", 0.9111, 0.7543, 0.7921], ["Ta", 0.1961, 0.3422, 0.7317], ["O", 0.2771, 0.1298, 0.9611], ["O", 0.8434, 0.6484, 0.8501], ["Ta", 0.6925, 0.1539, 0.8887], ["O", 0.5233, 0.4886, 0.8485], ["N", 0.0702, 0.8877, 0.8506], ["O", 0.1894, 0.1896, 0.8646], ["N", 0.8636, 0.5761, 0.7413], ["O", 0.1517, 0.4535, 0.9108], ["N", 0.8392, 0.3616, 0.6938], ["Ti", 0.0478, 0.45, 0.8207], ["O", 0.7521, 0.1125, 0.8558], ["O", 0.3202, 0.3193, 0.8107], ["O", 0.4509, 0.4879, 0.9583]]}, "definitions": "The barrier for holes is the channel's valence edge less the insulator's, and that for electrons is the insulator's conduction edge less the channel's. By our own rule, the glass's valence edge passes over one filled level for every 20 anions, which in oxides usually puts it 0.2 to 0.7 eV under the highest, and with nitrogen can put it further. Its conduction edge passes over up to as many empty levels that are spread over fewer than ten atoms.", "run_times": ["r²SCAN and HSE06 on the channel's crystal (4 atoms): 11 s on 16 vCPUs (Intel Xeon).", "melt, quench and vibrations of the glass with PET-MAD, 6 runs (103 atoms): 1,838 to 2,485 s each on 4 vCPUs (AMD EPYC).", "r²SCAN relaxation of the glass in the DFT code, 6 runs (103 atoms): 249 to 842 s each on 16 vCPUs (AMD EPYC, Intel Xeon).", "levels of the glass in the DFT code, once with HSE06 and twice with dielectric-dependent PBE0, 6 runs (103 atoms): 284 to 391 s each on 16 vCPUs (AMD EPYC, Intel Xeon).", "melt and quench of the insulator on the channel with PET-MAD, 10 runs (286 atoms): 745 to 3,928 s each on 16 vCPUs (AMD EPYC, Intel Xeon).", "r²SCAN relaxation of the stack in the DFT code, 10 runs (376 atoms): 342 to 1,274 s each on 16 vCPUs (AMD EPYC, Intel Xeon)."]}